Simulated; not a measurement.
{"formula": "ZnCrSF5", "space_group": "P1", "property": "Bader charges", "method": {"name": "r²SCAN+U (U = 1 eV on Cr), with Bader's analysis of the density", "program": "our DFT code", "known_error": "In our tests on over 100 crystals, our DFT code's and VASP's mean charges of an element differed by 0.01 e in the median, and by about 0.3 e at most, in perchlorates, where our DFT code's match a calculation with all the electrons."}, "notes": ["Sites are numbered by element in the order of the structure's list, and are given only where an element's atoms differ by 0.05 e or more.", "A Bader charge is not an oxidation state: in a salt it's usually smaller, and in an alloy it also counts how the atoms share the space.", "Our own script averages the atoms' charges, and gives any maximum of the density on a bond between two like atoms of a non-metal or metalloid to those atoms.", "The remaining notes are on the crystal's structure and ground state.", "In our tests on five chlorides and bromides, the gap in r²SCAN with a U was up to 1.5 eV too narrow. We have tested no fluoride, whose gap may be several eV too narrow.", "r²SCAN+U can choose the wrong magnetic order, or give one to a crystal that really has none."], "caution": "The crystal's structure or ground state is in some doubt; see the notes after the results.", "values": {"mean_charges_e": {"Zn": 1.39, "Cr": 2.08, "S": 0.1, "F": -0.71}, "charges_of_unlike_sites_e": {"Zn1": 1.43, "Zn2": 1.35, "S1": -0.06, "S2": 0.27, "F1": -0.73, "F2": -0.6, "F3": -0.72, "F4": -0.73, "F5": -0.73, "F6": -0.71, "F7": -0.73, "F8": -0.73, "F9": -0.73, "F10": -0.74}, "mean_basin_volumes_Å3": {"Zn": 11.3, "Cr": 7.5, "S": 23.7, "F": 14.4}}, "structure": {"cell": {"a": 6.148, "b": 6.894, "c": 7.156, "alpha": 62.41, "beta": 79.26, "gamma": 95.75}, "sites": [["Zn", "1a", 0, 0, 0], ["Zn", "1a", 0.4246, 0.3697, 0.3742], ["Cr", "1a", 0.9195, 0.4895, -0.0137], ["Cr", "1a", 0.9191, 0.4747, 0.4943], ["S", "1a", 0.2342, 0.0715, 0.3584], ["S", "1a", 0.3343, 0.177, 0.0483], ["F", "1a", 0.2426, 0.5816, 0.3863], ["F", "1a", 0.2197, 0.4447, 0.8927], ["F", "1a", 0.6333, 0.5423, 0.0818], ["F", "1a", 0.5989, 0.3447, 0.5787], ["F", "1a", 0.8579, 0.7472, 0.2931], ["F", "1a", 0.8826, 0.5793, 0.7012], ["F", "1a", 0.8085, 0.1845, 0.0739], ["F", "1a", 1.063, 0.7872, -0.1019], ["F", "1a", 0.9484, 0.3821, 0.2781], ["F", "1a", 0.9916, 0.2019, 0.692]], "relaxed_in": "r²SCAN+U (U = 1 eV on Cr)", "starting_structure": "a calculated one from the Alexandria database"}, "ground_state": {"method": "r²SCAN+U", "program": "our DFT code", "energy_above_hull_meV_per_atom": 175, "magnetic_order": "ferrimagnetic"}, "notes_on_the_results": {"notes": ["The basins leave out 11% of the cell, where the density is under 0.001 electrons per bohr³.", "The remaining notes are on the crystal's structure and ground state.", "The crystal's relaxation moved far from the starting structure.", "Its opposed Cr moments are equal, as in an antiferromagnet, and it counts as ferrimagnetic only because no symmetry relates their sites."]}, "run_times": {"this_property": ["Our DFT code, r²SCAN+U single point with Bader charges (16 atoms, 180 k-points, spin-polarised): 68 s on 16 vCPUs (AMD EPYC)."]}}